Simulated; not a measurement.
{"formula": "AgBS2", "space_group": "P2_1", "property": "Raman spectrum", "method": {"name": "harmonic modes at Γ, from force constants, Born charges and Raman tensors by perturbation theory in r²SCAN, with Placzek's formula for a powder's areas at 532 nm and 300 K, off resonance", "program": "The DFT code, with our own scripts for the modes, their symmetries and their areas", "known_error": "In our tests on 40 insulators, half of 110 measured Raman lines were met within 1.4%, and nine in ten within 7%; the line of largest area was the one that is measured strongest in 8 of 10 crystals (whose spectra we took from memory), and no efficiency was set against a measured one."}, "notes": ["Strongest means of largest area. Widths aren't calculated, and a narrow line may stand taller.", "Only a few kinds of bond are examined in naming a mode's motion, so it may also stretch others.", "Stability away from Γ wasn't calculated.", "The remaining notes are on the crystal's structure and ground state.", "r²SCAN puts Cu's and Ag's filled d levels too high, so such a compound's gap is typically 0.6 to 1.1 eV too narrow, and can close."], "caution": "Some of these results are doubtful; see the notes after them.", "structure": {"cell": {"a": 4.269, "b": 4.854, "c": 7.511, "beta": 100.23}, "sites": [["Ag", "2a", 0.1778, 0, 0.1153], ["B", "2a", 0.102, 0.1016, 0.6133], ["S", "2a", 0.1599, 0.2962, 0.407], ["S", "2a", 0.2931, 0.2141, 0.8305]], "relaxed_in": "r²SCAN", "starting_structure": "a calculated one from the Alexandria database"}, "values": {"lines_allowed_by_symmetry": 21, "strongest_line_cm-1": 911, "strongest_line_percent_of_area": 18, "strongest_line_efficiency_1e-9_per_cm_per_sr": 660, "total_efficiency_1e-9_per_cm_per_sr": 3800, "lines": [{"frequency_cm-1": 35, "symmetry": "A", "area_percent_of_strongest": null, "kinetic_energy_and_motion": "Ag 91%"}, {"frequency_cm-1": 56, "symmetry": "B", "area_percent_of_strongest": 28, "kinetic_energy_and_motion": "Ag 83%"}, {"frequency_cm-1": 61, "symmetry": "A", "area_percent_of_strongest": 27, "kinetic_energy_and_motion": "Ag 80%, S 19%"}, {"frequency_cm-1": 75, "symmetry": "B", "area_percent_of_strongest": 39, "kinetic_energy_and_motion": "S 49%, Ag 44%"}, {"frequency_cm-1": 92, "symmetry": "A", "area_percent_of_strongest": 74, "kinetic_energy_and_motion": "S 49%, Ag 40%"}, {"frequency_cm-1": 121, "symmetry": "B", "area_percent_of_strongest": 57, "kinetic_energy_and_motion": "S 61%, Ag 30%"}, {"frequency_cm-1": 148, "symmetry": "A", "area_percent_of_strongest": 44, "kinetic_energy_and_motion": "S 90%"}, {"frequency_cm-1": 188, "symmetry": "B", "area_percent_of_strongest": 7, "kinetic_energy_and_motion": "S 86%"}, {"frequency_cm-1": 201, "symmetry": "A", "area_percent_of_strongest": 34, "kinetic_energy_and_motion": "S 82%"}, {"frequency_cm-1": 245, "symmetry": "B", "area_percent_of_strongest": 3, "kinetic_energy_and_motion": "S 85%"}, {"frequency_cm-1": 250, "symmetry": "A", "area_percent_of_strongest": 13, "kinetic_energy_and_motion": "S 80%"}, {"frequency_cm-1": 306, "symmetry": "A", "area_percent_of_strongest": 48, "kinetic_energy_and_motion": "S 86%"}, {"frequency_cm-1": 315, "symmetry": "B", "area_percent_of_strongest": 11, "kinetic_energy_and_motion": "S 89%"}, {"frequency_cm-1": 370, "symmetry": "A", "area_percent_of_strongest": 33, "kinetic_energy_and_motion": "B 77%, S 23%"}, {"frequency_cm-1": 414, "symmetry": "A", "area_percent_of_strongest": 8, "kinetic_energy_and_motion": "S 88%"}, {"frequency_cm-1": 460, "symmetry": "B", "area_percent_of_strongest": 21, "kinetic_energy_and_motion": "B 76%, S 24%"}, {"frequency_cm-1": 465, "symmetry": "B", "area_percent_of_strongest": 3, "kinetic_energy_and_motion": "S 91%"}, {"frequency_cm-1": 699, "symmetry": "A", "area_percent_of_strongest": 13, "kinetic_energy_and_motion": "B 77%, S 23%; stretches B–S"}, {"frequency_cm-1": 798, "symmetry": "B", "area_percent_of_strongest": 2, "kinetic_energy_and_motion": "B 86%; stretches B–S"}, {"frequency_cm-1": 860, "symmetry": "B", "area_percent_of_strongest": 2, "kinetic_energy_and_motion": "B 83%, S 17%; stretches B–S"}, {"frequency_cm-1": 911, "symmetry": "A", "area_percent_of_strongest": 100, "kinetic_energy_and_motion": "B 83%, S 17%; stretches B–S"}], "optical_modes_by_where_symmetry_allows_them": {"Raman and infrared": "11A + 10B"}, "mean_electronic_permittivity": 6.06}, "ground_state": {"method": "r²SCAN", "program": "dft", "energy_above_hull_meV_per_atom": 72, "magnetic_order": "none"}, "notes_on_the_results": {"notes": ["Its lines under 50 cm⁻¹ aren't counted among the strongest, in the shares or in the efficiencies. They lie close to the laser's own line, and their areas go nearly as the inverse square of an unsure frequency. As calculated, and in percent of the strongest line above 50 cm⁻¹, the area is 46 at 35 cm⁻¹.", "The line at 92 cm⁻¹ is 74% as strong as the strongest, so the calculation's error could make them change places.", "In the vibration at 911 cm⁻¹, with the largest move of an atom taken as 0.1 Å, the first-order changes of length include −0.06 to +0.12 Å for B–S (1.78 to 1.87 Å long, and changing most at 1.78).", "For the three strongest lines above 50 cm⁻¹, the sites with at least 15% of the kinetic energy are: B (83%) and S2 (15%) in the A line at 911 cm⁻¹; Ag (40%) and S1 (39%) in the A line at 92 cm⁻¹; S1 (33%), Ag (30%) and S2 (28%) in the B line at 121 cm⁻¹. An element's sites are numbered in the structure's order.", "With a least direct gap of only 1.99 eV in r²SCAN, the Raman strengths are rough, and in our test a gap of 1.2 eV gave ZnO the wrong strongest line. They grow fast as a gap narrows, so any error in the gap shows in them, and a laser of 2.33 eV that is near the real gap, or above it, gives other strengths, by resonance.", "Polar modes are given at their transverse frequencies, with only the Raman area that is scattered within about 15 cm⁻¹ of those. Their longitudinal and oblique waves scatter at other frequencies, up to 919 cm⁻¹, and are left out of the lines, the total and the shares.", "The remaining notes are on the crystal's structure and ground state.", "The crystal lies 72 meV per atom above another structure of this formula, one built by analogy with a form of NaBS₂, in space group R3c."]}, "run_times": {"this_property": ["r²SCAN DFPT Γ-point phonons, permittivity and Born charges with their ground state (8 atoms, 108 k-points, further k-points of its own for the field's response): 49 s on 16 vCPUs (Intel Xeon).", "r²SCAN DFPT Raman tensors and χ⁽²⁾ with their ground state (8 atoms, 90 k-points, 168-point k-mesh for the density and further k-points of its own for the field's response): 65 s on 16 vCPUs (AMD EPYC).", "Together these used 30 vCPU-minutes."]}}